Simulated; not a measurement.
{"formula": "La4PN2", "space_group": "Cmcm", "property": "relaxed structure and formation energy", "method": {"name": "r²SCAN", "program": "dft", "known_error": "On compounds other than oxides and halides in our tests, it missed measured formation enthalpies by 0.06 eV per atom and volumes by 1.6% on average. Its competing phases and elements may have used any of our builds. Put on one zero, their energies agreed within 0.13 meV per atom in nine of ten, but about one magnetic run in fifty ended in another state."}, "notes": ["A learned potential took the relaxation's first steps, and DFT finished it. No distortion of lower symmetry was looked for, except any that an order of spins or orbitals brings, so the crystal may be unstable against one.", "The hull is built from a list of measured and predicted phases of these elements, in the same method. Most of those were relaxed by a learned potential and then loosely by DFT, which in a few left the potential's cell as it was.", "The states at the Fermi level are averaged over about 0.1 eV.", "A label such as La1 counts that element's sites, in the structure's order.", "The formation energy is relative to double hcp La, black P (measured enthalpies usually start from red P or else from white P, which lies higher) and N₂ molecules.", "Our list of phases has no other structure of this formula, so none was compared."], "caution": "Some of these results are doubtful; see the notes after them.", "values": {"formation_energy_eV_per_atom": -1.358, "energy_above_hull_meV_per_atom": 58, "cohesive_energy_eV_per_atom": 5.46, "band_gap_eV": 0.0, "states_at_fermi_level_per_eV_per_atom": 0.48, "unenhanced_sommerfeld_coefficient_mJ_per_K2_per_mol_of_atoms": 1.14, "density_g_per_cm3": 6.5, "volume_Å3_per_atom": 22.42, "magnetic_order": "ferromagnetic", "kind_of_order_is_decided_in_this_method": false, "net_moment_μB_per_formula_unit": 0.39, "dimensions_of_bonding": 3, "is_polar": false, "nearest_neighbours_Å": {"La–N": 2.39, "La–P": 2.92}, "neighbours": {"La1": "4 N at 2.78 Å, 2 P at 3.36 Å and 12 La at 3.72 to 3.96 Å [LaN₄P₂ octahedron]", "La2": "2 N at 2.56 Å (139° apart), 2 P at 2.92 Å and 10 La (4 at 3.65, 4 at 3.81 and 2 at 3.96 Å)", "La3": "3 N (1 at 2.39 and 2 at 2.66 Å), 2 P at 3.10 Å and 10 La at 3.45 to 3.96 Å", "P": "8 La (2 at 2.92, 4 at 3.10 and 2 at 3.36 Å)", "N": "6 La at 2.39 to 2.78 Å"}, "lowest_mixture_of_other_formulas": [{"formula": "La4N3", "space_group": "R-3m", "share_of_atoms": 0.667, "formation_energy_eV_per_atom": -1.336, "structure_is_from": "OQMD"}, {"formula": "La6P5", "space_group": "C2/m", "share_of_atoms": 0.314, "formation_energy_eV_per_atom": -1.673, "structure_is_from": "Alexandria"}, {"formula": "La", "share_of_atoms": 0.019}], "energy_above_that_mixture_meV_per_atom": 58}, "structure": {"cell": {"a": 3.964, "b": 12.659, "c": 12.514}, "sites": [["La", "4a", 0, 0, 0], ["La", "4c", 0, 0.4278, 0.25], ["La", "8f", 0, 0.2724, 0.6122], ["P", "4c", 0, 0.0971, 0.25], ["N", "8f", 0, 0.3574, 0.0581]], "relaxed_in": "r²SCAN", "before_relaxation": {"source": "a calculated one from the Alexandria database", "space_group": "Cmcm", "cell": {"a": 3.947, "b": 12.658, "c": 12.507}, "sites": [["La", "4a", 0, 0, 0], ["La", "4c", 0, 0.4277, 0.25], ["La", "8f", 0, 0.273, 0.6125], ["P", "4c", 0, 0.0962, 0.25], ["N", "8f", 0, 0.3572, 0.0584]]}}, "notes_on_the_results": {"notes": ["Through its 2 P and 4 N, La1 shares edges with 12 La, and corners with 10 La (La–N/P–La 135 to 177°). Through its 2 P and 2 N, La2 shares edges with 6 La, and corners with 12 La (La–N/P–La 86 to 174°). Through its 2 P and 3 N, La3 shares edges with 9 La, and corners with 11 La (La–N/P–La 89 to 177°).", "The magnetic order is undecided, since no order with opposed spins was tried. DFT often gives a metal weak moments that the real one lacks, so this one's may not be real."]}, "run_times": {"relaxation_and_ground_state": ["The learned potential PET-MAD, first guess at the structure, which DFT may not use (14 atoms): 12 s on 4 vCPUs (AMD EPYC).", "r²SCAN single point, 4 runs (14 atoms): from 16 s (96 k-points, light settings) to 45 s (40 k-points, spin-polarised) on 4 vCPUs (AMD EPYC), summing to 2.3 min.", "r²SCAN single point, 2 runs (14 atoms, 324 k-points): 17 s and 35 s (spin-polarised) on 16 vCPUs (AMD EPYC).", "r²SCAN relaxation, 2 runs (14 atoms, 180 k-points): 17 s (6 steps) and 49 s (spin-polarised, 8 steps) on 16 vCPUs (AMD EPYC).", "r²SCAN single point with band energies (14 atoms, 324 k-points, bands at 150 k-points, spin-polarised): 60 s on 16 vCPUs (AMD EPYC).", "Together these used 57 vCPU-minutes."]}}